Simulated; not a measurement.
{"formula": "Sr4Rh2CuZn", "space_group": "P-6m2", "property": "surface energy and work function", "of": {"face": "(0 0 0 1)", "terminations": ["Sr, with RhCu at 1.95 Å beneath it as cut", "Sr, with RhZn at 2.03 Å beneath it as cut"]}, "method": {"name": "r²SCAN+rVV10 on a slab", "program": "dft", "known_error": "In our r²SCAN tests, work functions were 0.2 eV too low on average and up to 0.7 (37 faces of 16 crystals), and five elements' mean surface energies within 21% of measurement; compounds' are untested."}, "notes": ["The surface stress is rough: in our test on one face of a metal, it went from 0.8 to 1.9 N/m with the mesh and the thickness.", "Layers, chains or molecules can stay where the learned potential left them, with forces under the limit, so the outer atoms' moves are unsure.", "The cut breaks no bond between nearest neighbours.", "The slab's two sides differ, so its energy and stress are their means, and any pair of numbers is in the order of the terminations.", "The slab is bare and stoichiometric. A learned potential (PET-OMat) chose its cut and starting positions, from which r²SCAN+rVV10 relaxed it, with its middle held. A reconstruction may have been missed, and no other thickness was tried."], "caution": "Some of these results are doubtful; see the notes after them.", "values": {"mean_surface_energy_J_per_m2": 0.33, "cleavage_energy_meV_per_A2": 41.2, "work_function_eV": [2.76, 2.74], "mean_tensile_surface_stress_averaged_over_directions_N_per_m": -0.4, "outer_atoms_move_out_from_slab_middle_A": [{"Sr": -0.03}, {"Sr": -0.04}]}, "structure": {"cell": {"a": 4.279, "c": 15.794}, "sites": [["Sr", "2g", 0, 0, 0.3713], ["Sr", "2h", "1/3", "2/3", 0.1233], ["Rh", "1e", "2/3", "1/3", 0], ["Rh", "1f", "2/3", "1/3", 0.5], ["Cu", "1a", 0, 0, 0], ["Zn", "1d", "1/3", "2/3", 0.5]], "relaxed_in": "r²SCAN+rVV10", "starting_structure": "a calculated one from the Open Quantum Materials Database", "slab": {"atoms": 8, "thickness_A": 15.8, "surface_cell": {"a": 4.28, "b": 4.28, "gamma": 120.0}}}, "ground_state": {"method": "r²SCAN+rVV10", "program": "dft", "energy_above_hull_meV_per_atom": 3, "magnetic_order": "none"}, "notes_on_the_results": {"notes": ["Those differ slightly, which adds to the error of any difference between the runs, and can by itself fail a check."]}, "run_times": {"this_property": ["The learned potential PET-OMat, first guess at the structure, which DFT may not use (8 atoms): 7 s on 4 vCPUs (AMD EPYC).", "The learned potential PET-OMat, screening and relaxations of candidate slabs (at most 112 atoms, 14 faces): 3.0 min on 16 vCPUs (AMD EPYC).", "r²SCAN+rVV10 relaxation in a fixed cell (8 atoms, 81 k-points, cell with vacuum, 4 steps): 42 s on 16 vCPUs (AMD EPYC).", "r²SCAN+rVV10 single point (8 atoms, 169 k-points, cell with vacuum): 55 s on 4 vCPUs (AMD EPYC).", "r²SCAN+rVV10 single point (8 atoms, 845 k-points): 10 s on 16 vCPUs (AMD EPYC).", "Together these used 67 vCPU-minutes."]}}